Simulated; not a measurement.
{"formula": "Ca3AlN3", "space_group": "P2_1/c", "property": "point defect", "of": {"defect": "Li on Ca's site", "site": ["Ca", "4e", 0.3529, 0.7175, 0.8047]}, "method": {"name": "HSE06 supercell at one k-point, with the atoms held where r²SCAN left them after a search in PBEsol, and corrected for its size", "program": "VASP 6.6.1, with our DFT code for the band gap and the permittivities, and pydefect 0.10.1 for the correction", "known_error": "Only two deep acceptors' levels were checked, which were 0.06 and 0.13 eV deeper than measured; it binds localised holes less deeply than our study in r²SCAN, by up to 2 eV in the widest gaps."}, "notes": ["This Li has no valence electron left to give once the defect's charge is −1, so at +1 the further holes are on the host's atoms. Only the nearest neighbours are listed, so longer bonds may be left out.", "The remaining notes are on the crystal's structure and ground state.", "The gap in r²SCAN is typically 20 to 30% too narrow, by our tests."], "caution": "Some of these results are doubtful; see the notes after them.", "structure": {"cell": {"a": 6.854, "b": 6.099, "c": 9.761, "beta": 93.83}, "sites": [["Ca", "4e", 0.076, 0.1419, 0.1495], ["Ca", "4e", 0.3529, 0.7175, 0.8047], ["Ca", "4e", 0.3729, 0.2069, 0.9238], ["Al", "4e", 0.1601, 0.5904, 0.0601], ["N", "4e", 0.1033, 0.0389, 0.3823], ["N", "4e", 0.2585, 0.6242, 0.5288], ["N", "4e", 0.3397, 0.0685, 0.6762]], "relaxed_in": "r²SCAN", "starting_structure": "a calculated one from the Materials Project"}, "values": {"host_band_gap_eV": 3.64, "stable_charges": [1, 0, -1], "further_charges_may_be_stable": true, "transition_levels": [{"charges": "+1/0", "above_valence_band_eV": 0.07, "below_conduction_band_eV": 3.57}, {"charges": "0/-1", "above_valence_band_eV": 0.51, "below_conduction_band_eV": 3.13}]}, "ground_state": {"method": "r²SCAN", "program": "our DFT code", "energy_above_hull_meV_per_atom": 0, "magnetic_order": "none"}, "notes_on_the_results": {"notes": ["Charges from +3 to −1 were calculated, in a supercell of 112 atoms whose images lie 12.2 Å apart. There, at one mean-value k-point, away from Γ, VASP relaxed 18 defect structures with PBEsol, and then, with r²SCAN, the best at each charge that the defect held. A relaxation stops, often at its first step in the second functional, once it is predicted to gain under 4 meV more in the first or 8 meV in the second, and that gain is counted. One that runs out of steps may have up to 50 meV left. The size correction (after Kumagai and Oba) uses a static permittivity of 15 to 22 by axis. Of three sites it is on the one that is lowest at a charge of −1, by 0.22 and 0.53 eV in PBEsol. Its other charges were started only there, and on another site its levels may differ.", "VASP then ran HSE06 on three of the defect's structures and on the perfect cell, with the atoms held. Those are the states that were stable in r²SCAN or might become so, and the hybrid hasn't tested any other charge. The valence-band top is the perfect cell's highest level, moved by r²SCAN's step from its k-point to the true top, and the gap of 3.6 eV is HSE06's by our DFT code.", "As the Fermi level rises through the gap, the defect's charge goes from +1 to 0, then −1. (+1/0) lies 0.07 eV above the valence-band top and 3.57 eV below the conduction-band bottom. (0/−1) lies 0.51 eV above the valence-band top and 3.13 eV below the conduction-band bottom.", "Counting from the valence-band top, the study from r²SCAN's energies, in the same gap, has (0/−1) at 0.63 eV. That study's energy at a charge of 0 isn't plain r²SCAN's, whose self-interaction tends to spread a carrier. The trapped hole's energy is taken from its orbital, as calculated in the same structure without that carrier.", "At a charge of −1, it has 3 N at 2.09 to 2.35 Å, where Ca had 5 N at 2.29 to 2.79 Å (of which 2 N are now 2.95 to 3.18 Å away), and lies 0.4 Å off the site. At a charge of 0, with one unpaired electron and 84% of the atoms' spin on two N, it has 3 N at 2.15 to 2.29 Å and 1 Al at 2.62 Å, where Ca had 5 N at 2.29 to 2.79 Å (of which 2 N are now 2.89 to 3.24 Å away), and lies 0.4 Å off the site. At a charge of +1, it has 3 N at 2.05 to 2.30 Å, where Ca had 5 N at 2.29 to 2.79 Å (of which 2 N are now 3.08 to 3.31 Å away), and lies 0.6 Å off the site, and one N atom has moved 1.0 Å off its site.", "With self-interaction taken out, the study in r²SCAN traps a hole 0.63 eV from the valence-band top, at a charge of 0. Methods can differ by half an eV or more on such a carrier, even on one structure.", "No starting structure put a second hole into the first one's distortion, so a state with two may lie lower than any here, which would deepen its level or add one.", "The level (+1/0) lies so near the valence-band top that the charge +1 may not be stable. In the study in r²SCAN, the last hole at a charge of +1 is bound hardly more deeply, if at all, than one that traps itself in the perfect crystal, which gains 0.31 eV with its self-interaction avoided. So it may belong or pass to the host, and that charge may not be stable. HSE06 often makes so wide a gap too narrow, by a few tenths of an eV or, in the widest, by over 2 eV, so levels may lie further from one edge or both than is given, and one just inside the true gap may be missed."]}, "run_times": {"this_property": ["Our DFT code, r²SCAN single point (28 atoms, 24 k-points): 16 s on 4 vCPUs (AMD EPYC).", "Our DFT code, HSE06 single point with band energies (28 atoms, 18 k-points, bands at 6 k-points): 2.1 min on 16 vCPUs (AMD EPYC).", "Our DFT code, r²SCAN single point with band energies (28 atoms, 48 k-points, bands at 4 k-points): 11 s on 16 vCPUs (AMD EPYC).", "Our DFT code, r²SCAN DFPT Γ-point phonons, permittivity and Born charges with their ground state (28 atoms, 24 k-points, further k-points of its own for the field's response): 81 s on 16 vCPUs (AMD EPYC).", "pydefect, finite-size charge corrections, 30 runs: 2 to 6 s each on 4 vCPUs, summing to 88 s.", "Its runs, timed or not, include those on the perfect crystal, and the semilocal search for the defect's structures."]}}